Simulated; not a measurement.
{"formula": "Ba5BiI5", "space_group": "C2/m", "property": "relaxed structure and formation energy", "method": {"name": "r²SCAN+rVV10", "program": "our DFT code", "known_error": "On compounds with a large volume per atom in our tests, it missed measured formation enthalpies by 0.06 eV per atom and volumes by 1.7% on average. Its competing phases and elements may have used any of our builds. Put on one zero, their energies agreed within 0.13 meV per atom in nine of ten, but about one magnetic run in fifty ended in another state."}, "notes": ["A learned potential took the relaxation's first steps, and DFT finished it. No distortion of lower symmetry was looked for, except any that an order of spins or orbitals brings, so the crystal may be unstable against one.", "The values with spin–orbit coupling rest on a further run, with no atom moved. All the others leave it out. In our tests on six compounds, our DFT code and VASP differed by 0.01 eV per atom on average in the coupling's effect on the formation energy.", "The hull is built from a list of measured and predicted phases of these elements, in the same method. Most of those were relaxed by a learned potential and then loosely by DFT, which in a few left the potential's cell as it was.", "Without spin–orbit coupling, which lowers free atoms of Tl, Pb, Bi and Po, the cohesive energy is too high.", "The states at the Fermi level are averaged over about 0.1 eV.", "A label such as Ba1 counts that element's sites, in the structure's order.", "The formation energy is relative to bcc Ba, rhombohedral Bi and solid I₂.", "Our list of phases has no other structure of this formula, so none was compared."], "structure": {"cell": {"a": 15.438, "b": 6.971, "c": 9.905, "beta": 108.68}, "sites": [["Ba", "2a", 0, 0, 0], ["Ba", "4i", 0.3342, 0, 0.1591], ["Ba", "4i", 0.3399, 0, 0.6752], ["Bi", "2b", 0, 0.5, 0], ["I", "2d", 0, 0.5, 0.5], ["I", "4i", 0.1611, 0, 0.8177], ["I", "4i", 0.1651, 0, 0.3417]], "relaxed_in": "r²SCAN+rVV10", "before_relaxation": {"source": "a calculated one from the Alexandria database", "space_group": "C2/m", "cell": {"a": 15.787, "b": 7.074, "c": 10.04, "beta": 108.6}, "sites": [["Ba", "2a", 0, 0, 0], ["Ba", "4i", 0.3373, 0, 0.1594], ["Ba", "4i", 0.3407, 0, 0.6775], ["Bi", "2b", 0, 0.5, 0], ["I", "2d", 0, 0.5, 0.5], ["I", "4i", 0.1648, 0, 0.8249], ["I", "4i", 0.1693, 0, 0.3388]]}}, "values": {"formation_energy_eV_per_atom": -1.707, "energy_above_hull_meV_per_atom": 26, "cohesive_energy_eV_per_atom": 3.61, "band_gap_eV": 0.0, "states_at_fermi_level_per_eV_per_atom": 0.43, "unenhanced_sommerfeld_coefficient_mJ_per_K2_per_mol_of_atoms": 1.01, "density_g_per_cm3": 5.03, "volume_Å3_per_atom": 45.9, "magnetic_order": "none", "formation_energy_with_spin_orbit_eV_per_atom": -1.691, "band_gap_with_spin_orbit_eV": 0.0, "states_at_fermi_level_with_spin_orbit_per_eV_per_atom": 0.43, "dimensions_of_bonding": 3, "is_polar": false, "nearest_neighbours_Å": {"Ba–Bi": 3.37, "Ba–I": 3.44}, "neighbours": {"Ba1": "2 Bi at 3.49 Å and 4 I (2 at 3.51 and 2 at 3.53 Å)", "Ba2 and Ba3": "1 Bi at 3.37 to 3.41 Å and 5 I at 3.44 to 3.62 Å", "Bi": "6 Ba (2 at 3.37, 2 at 3.41 and 2 at 3.49 Å) [octahedron]", "I1": "4 Ba (2 at 3.44 and 2 at 3.52 Å)", "I2 and I3": "5 Ba at 3.48 to 3.62 Å"}, "lowest_mixture_of_other_formulas": [{"formula": "Ba3BiI2", "space_group": "Immm", "share_of_atoms": 0.545, "formation_energy_eV_per_atom": -1.604, "structure_is_from": "OQMD"}, {"formula": "BaI2", "space_group": "Pnma", "share_of_atoms": 0.409, "formation_energy_eV_per_atom": -2.096, "structure_is_from": "the Materials Project"}, {"formula": "Ba", "share_of_atoms": 0.045}], "energy_above_that_mixture_meV_per_atom": 26}, "notes_on_the_results": {"notes": ["Through its 4 I, Ba1 shares edges with 2 Ba, and corners with 12 Ba (Ba–I–Ba 87 to 177°). Through its 5 I, Ba2 shares edges with 6 Ba, and corners with 7 Ba (Ba–I–Ba 86 to 180°). Through its 5 I, Ba3 shares edges with 5 Ba, and corners with 9 Ba (Ba–I–Ba 86 to 180°). That count leaves out Bi.", "No moments survive from a start with parallel spins."]}, "run_times": {"relaxation_and_ground_state": ["The learned potential PET-MAD, first guess at the structure, which DFT may not use (11 atoms): 19 s on 4 vCPUs (AMD EPYC).", "Our DFT code, r²SCAN+rVV10 single point, 2 runs (11 atoms): 10 s (36 k-points, light settings) and 83 s (30 k-points, spin-polarised) on 4 vCPUs (Intel Xeon).", "Our DFT code, r²SCAN+rVV10 single point (11 atoms, 36 k-points, spin-polarised, light settings): 11 s on 16 vCPUs (AMD EPYC).", "Our DFT code, r²SCAN+rVV10 relaxation (11 atoms, 72 k-points, 5 steps): 4 s on one H100 GPU.", "Our DFT code, r²SCAN+rVV10 relaxation (11 atoms, 200 k-points, 4 steps): 43 s on 16 vCPUs (Intel Xeon).", "Our DFT code, r²SCAN+rVV10 single point with band energies (11 atoms, 108 k-points, bands at 156 k-points): 3 s on one H100 GPU.", "Our DFT code, r²SCAN+rVV10 single point with density of states (11 atoms, 36 k-points, 288-point k-mesh for the density of states): 28 s on 4 vCPUs (Intel Xeon 6975P-C).", "Our DFT code, r²SCAN+rVV10+SOC single point with density of states (11 atoms, 36 k-points, 288-point k-mesh for the density of states): 4 s on one H100 GPU.", "Together these used 24 vCPU-minutes and 11 s of an H100."]}}